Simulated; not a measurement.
{"formula": "Cs2NaScBi2", "space_group": "Ibam", "property": "orbital make-up of the electronic states", "method": {"name": "r²SCAN+rVV10, with Löwdin's projections of the states", "program": "our DFT code", "known_error": "In our tests on 61 crystals, our DFT code and VASP agreed within 0.05 eV on a centre and 1 point on a share nine times in ten, but another choice of orbitals often changes a share by 10 to 60% of itself, and typically moves a centre by 0.1 eV, or by 0.3 for an early metal's d and 0.7 for a metal's p."}, "notes": ["Our DFT code projects the states on free atoms' orbitals, made orthogonal by Löwdin's method, and our own script averages over energy, so counts and shares are approximate.", "A shell's centre is the mean energy of the middle 80% of its filled states, over all its element's atoms, and its marks are the means around their 10% and 90% points. Its count includes its share of the bonds, so a formally empty shell has one too.", "Energies are from the valence-band top, and states are counted down to −17 eV. A shell may have gaps between its marks, so its centre is a mean and needn't be a level. Weight in a distant band can pull a mark far out, and the centre too.", "The shares of the highest filled and the lowest empty state are means over any states that are degenerate with them. Those within 0.3 eV can differ, since a flatter band nearby can outweigh that state.", "The rest of the states lies in shells that aren't named, such as most elements' outer s, or in no orbital, as between the atoms. At the lowest empty state it is so large that the named shells are a poor description. Most metals' empty p shells aren't projected on, so their neighbours' counts and shares take in part of that weight.", "The empty d shell of Cs isn't projected on, so the other atoms' shares take in part of that weight.", "The d shell of Sc is wide enough to take in part of the neighbours' states, so its weight in the filled states can be too high.", "These states are calculated without spin–orbit coupling, which would split Bi 6p and Cs 5p.", "The remaining notes are on the crystal's structure and ground state.", "With spin–orbit coupling a gap in r²SCAN+rVV10 is usually too narrow, so it needn't be nearer the real one than the gap without."], "caution": "The crystal's structure or ground state is in some doubt; see the notes after the results.", "values": {"filled_shells": {"Cs 5p": {"electrons_per_atom": 6.0, "centre_eV": -9.61, "lower_mark_eV": -10.1, "upper_mark_eV": -9.3}, "Sc 3d": {"electrons_per_atom": 1.6, "centre_eV": -1.05, "lower_mark_eV": null, "upper_mark_eV": -0.6}, "Bi 6s": {"electrons_per_atom": 1.8, "centre_eV": -9.77, "lower_mark_eV": -10.3, "upper_mark_eV": -9.2}, "Bi 6p": {"electrons_per_atom": 4.5, "centre_eV": -1.14, "lower_mark_eV": -2.2, "upper_mark_eV": -0.6}}, "shares_within_0.3_eV_of_the_valence_band_top_percent": {"Bi 6p": 89, "Sc 3d": 4, "the rest": 6}, "shares_within_0.3_eV_of_the_conduction_band_bottom_percent": {"Sc 3d": 81, "Bi 6p": 3, "Bi 6s": 1, "the rest": 15}, "shares_of_the_highest_filled_state_percent": {"Bi 6p": 94, "the rest": 6}, "shares_of_the_lowest_empty_state_percent": {"Sc 3d": 60, "the rest": 40}}, "structure": {"cell": {"a": 7.522, "b": 17.432, "c": 7.4}, "sites": [["Cs", "8j", 0.2185, 0.1781, 0], ["Na", "4a", 0, 0, 0.25], ["Sc", "4b", 0.5, 0, 0.25], ["Bi", "8j", 0.2166, 0.4075, 0]], "relaxed_in": "r²SCAN+rVV10", "starting_structure": "a calculated one from the Alexandria database"}, "ground_state": {"method": "r²SCAN+rVV10", "program": "our DFT code", "energy_above_hull_meV_per_atom": 0, "magnetic_order": "none"}, "notes_on_the_results": {"notes": ["Part of Sc 3d lies far down, among the s bands, which pull its lower mark down to −4.5 eV, so that isn't given as a value.", "The highest energy at which Cs 5p holds most of the states is −9.16 eV, and the next band begins 6.75 eV above that.", "The remaining notes are on the crystal's structure and ground state.", "Spin–orbit coupling narrows the gap in r²SCAN+rVV10 little, if at all. In our tests on such compounds of Pb, Bi or Po, that gap was typically 20 to 30% narrower than HSE06's, which may itself be too wide."]}, "run_times": {"this_property": ["Our DFT code, r²SCAN+rVV10 single point with density of states (12 atoms, 4×4×4 k-mesh, 8×8×8 k-mesh for the density of states): 46 s on 16 vCPUs (Intel Xeon)."]}}